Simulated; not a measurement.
{"formula": "HfZr2Bi3", "space_group": "Cmcm", "property": "relaxed structure and formation energy", "method": {"name": "r²SCAN+rVV10", "program": "dft"}, "notes": ["A learned potential took the relaxation's first steps, and DFT finished it. No distortion of lower symmetry was looked for, except any that an order of spins or orbitals brings, so the crystal may be unstable against one.", "The hull is built from a list of measured and predicted phases of these elements, in the same method. Most of those were relaxed by a learned potential and then loosely by DFT, which in a few left the potential's cell as it was.", "In our tests the cohesive energies of 22 transition metals missed by 0.4 eV per atom on average, and a compound carries its elements' errors in proportion.", "Without spin–orbit coupling, which lowers free atoms of Tl, Pb, Bi and Po, the cohesive energy is too high.", "The states at the Fermi level are averaged over about 0.1 eV.", "A label such as Bi1 counts that element's sites, in the structure's order.", "Our list of phases has no other structure of this formula, so none was compared."], "values": {"formation_energy_eV_per_atom": -0.444, "energy_above_hull_meV_per_atom": 0, "cohesive_energy_eV_per_atom": 4.83, "band_gap_eV": 0.0, "states_at_fermi_level_per_eV_per_atom": 0.54, "unenhanced_sommerfeld_coefficient_mJ_per_K2_per_mol_of_atoms": 1.26, "density_g_per_cm3": 11.04, "volume_Å3_per_atom": 24.75, "magnetic_order": "none", "formation_energy_with_spin_orbit_eV_per_atom": -0.419, "band_gap_with_spin_orbit_eV": 0.0, "states_at_fermi_level_with_spin_orbit_per_eV_per_atom": 0.54, "dimensions_of_bonding": 3, "is_polar": false, "nearest_neighbours_Å": {"Hf–Bi": 2.89, "Zr–Bi": 3.02}, "neighbours": {"Hf": "5 Bi (2 at 2.89, 2 at 3.00 and 1 at 3.08 Å) and 4 Zr at 3.39 Å", "Zr": "7 Bi at 3.02 to 3.20 Å, 2 Hf at 3.39 Å and 1 Zr at 3.51 Å", "Bi1": "3 Hf (2 at 3.00 and 1 at 3.08 Å) and 4 Zr at 3.02 Å", "Bi2": "1 Hf at 2.89 Å, 5 Zr (2 at 3.09, 2 at 3.11 and 1 at 3.20 Å) and 3 Bi (2 at 3.36 and 1 at 3.38 Å)"}, "shortest_distances_of_other_pairs_Å": {"Hf–Hf": 3.83}, "lowest_mixture_of_other_formulas": [{"formula": "ZrBi", "space_group": "Cmcm", "share_of_atoms": 0.667, "formation_energy_eV_per_atom": -0.51, "structure_is_from": "the Materials Project"}, {"formula": "HfBi", "space_group": "Cmcm", "share_of_atoms": 0.333, "formation_energy_eV_per_atom": -0.286, "structure_is_from": "the Materials Project"}], "energy_above_that_mixture_meV_per_atom": -9}, "structure": {"cell": {"a": 3.835, "b": 10.784, "c": 14.367}, "sites": [["Hf", "4c", 0, 0.1067, 0.25], ["Zr", "8f", 0, 0.4282, 0.1095], ["Bi", "4c", 0, 0.8209, 0.25], ["Bi", "8f", 0, 0.1416, 0.0507]], "relaxed_in": "r²SCAN+rVV10", "before_relaxation": {"source": "a calculated one, made by putting other elements into a structure from the Materials Project or the Crystallography Open Database and relaxing it with the learned potential PET-OMat", "space_group": "Cmcm", "cell": {"a": 3.862, "b": 10.963, "c": 14.425}, "sites": [["Hf", "4c", 0, 0.0979, 0.25], ["Zr", "8f", 0, 0.4274, 0.1115], ["Bi", "4c", 0, 0.8136, 0.25], ["Bi", "8f", 0, 0.1395, 0.0498]]}}, "notes_on_the_results": {"notes": ["The values with spin–orbit coupling rest on a further run, with no atom moved. All the others leave it out. In our tests on four compounds of Pb, formation energies lay 0.12 eV per atom below measured enthalpies on average without the coupling, and 0.03 below with it. The coupling's change in the states at the Fermi level is only rough, above all near a band's edge, since its tetrahedra aren't corrected for the bands' curvature.", "The formation energy is relative to hcp Hf, ω-Zr (lower in r²SCAN+rVV10 than its usual form) and rhombohedral Bi.", "The relaxed crystal is itself among the listed phases, one from our own calculations.", "No lower state came from starting with parallel or opposed spins. The first, coarse run had moments, which died in the relaxation."], "on_the_method": {"known_error": "On compounds with a large volume per atom in our tests, it missed measured formation enthalpies by 0.06 eV per atom and volumes by 1.7% on average. Its competing phases and elements may have used any of our builds. Put on one zero, their energies agreed within 0.13 meV per atom in nine of ten, but about one magnetic run in fifty ended in another state."}}, "run_times": {"relaxation_and_ground_state": ["r²SCAN+rVV10 single point, 3 runs (12 atoms): from 17 s (120 k-points, light settings) to 25 s (40 k-points, spin-polarised) on 4 vCPUs (AMD EPYC), summing to 61 s.", "r²SCAN+rVV10 single point, 9 runs: from 11 s (12 atoms, 120 k-points, spin-polarised, light settings) to 42 s (24 atoms, 90 k-points, spin-polarised, light settings) on 16 vCPUs (AMD EPYC), summing to 3.0 min.", "r²SCAN+rVV10 relaxation, 2 runs (12 atoms, 180 k-points, spin-polarised, 6 steps): 41 to 42 s each on 16 vCPUs (AMD EPYC).", "r²SCAN+rVV10 single point with band energies (12 atoms, 160 k-points, bands at 169 k-points): 28 s on 16 vCPUs (AMD EPYC).", "r²SCAN+rVV10 single point with density of states (12 atoms, 96 k-points, 768-point k-mesh for the density of states): 17 s on 16 vCPUs (AMD EPYC).", "r²SCAN+rVV10+SOC single point with density of states (12 atoms, 96 k-points, 768-point k-mesh for the density of states): 53 s on 16 vCPUs (AMD EPYC).", "Together these used 1.7 vCPU-hours."]}}